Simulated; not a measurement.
{"formula": "Zn3TeO6", "space_group": "C2/c", "property": "refractive index and optical absorption", "method": {"name": "r²SCAN by independent particles, moved to HSE06's gap, without excitons, local fields, phonons or spin–orbit coupling", "program": "dft", "known_error": "In our tests on 54 crystals with direct gaps over 1.2 eV, it missed the refractive index measured below the gap by 3% on average, while Abbe numbers were about a quarter too high, and absorption near the edge was often only half the measured."}, "notes": ["If p, d or f levels of Te form a band edge, spin–orbit coupling mixes them, which can brighten a weak or forbidden transition, though not one that parity forbids, and can shrink the spread between polarisations.", "The onsets share the error of HSE06's gap. In our tests on 31 oxides and halides of Zn, Cd, Ga, In, Ge, Sn or Sb, HSE06's gap was nearly always narrower than the measured one, by 0.55 eV on average.", "The remaining notes are on the crystal's structure and ground state.", "A crystal with this formula and space group has been made, but this one began from another, predicted structure, and needn't have the same arrangement of atoms.", "The gap of an oxide of Zn, Cd, In or tetravalent Sn in r²SCAN is often half the real one."], "structure": {"cell": {"a": 9.657, "b": 8.991, "c": 5.336, "beta": 97.38}, "sites": [["Zn", "4e", 0, 0.0864, 0.25], ["Zn", "8f", 0.185, 0.4028, 0.2981], ["Te", "4e", 0, 0.7377, 0.25], ["O", "8f", 0.1044, 0.2472, 0.0784], ["O", "8f", 0.1108, 0.0985, 0.6295], ["O", "8f", 0.1254, 0.4064, 0.6382]], "relaxed_in": "r²SCAN", "starting_structure": "a guess, made by putting other elements into another crystal's structure, and relaxing or resizing it with learned potentials"}, "values": {"refractive_index_at_long_wavelengths": 1.91, "electronic_permittivity": 3.65, "refractive_index_at_589_nm": 1.95, "refractive_index_at_589_nm_by_polarisation": {"perpendicular to the bc plane": 1.93, "along b": 1.95, "along c": 1.96}, "birefringence_at_long_wavelengths": 0.035, "birefringence_at_589_nm": 0.033, "abbe_number": 31, "onset_of_direct_absorption_at_1_per_μm_eV": 3.82, "onset_above_band_gap_eV": 0.58, "onset_of_direct_absorption_at_10_per_μm_eV": 4.48, "direct_absorption_at_589_nm_per_μm": 0, "efficiency_of_an_ideal_solar_cell_0.5_μm_thick_by_direct_absorption_percent": 0.5}, "ground_state": {"method": "r²SCAN", "program": "dft", "energy_above_hull_meV_per_atom": 0, "magnetic_order": "none"}, "notes_on_the_results": {"notes": ["Every transition is moved up by 1.28 eV, which makes the least direct gap 3.52 eV, as in HSE06. The band gap in HSE06 is 3.24 eV, and without phonons nothing is absorbed between the two.", "The transition across r²SCAN's least direct gap, at Γ, is weak: its Kane energy 2|p|²/m is 0.39 eV, as a mean over polarisations. The first transition at that point whose mean Kane energy is 1 eV or more lies 0.30 eV higher.", "Some polarisation reaches 1 per μm at 3.59 eV, and at 3.91 eV all of them do, a spread of 0.32 eV. The first polarisation lies at 27° from a and the last along b, 90° apart.", "Up to 11 eV, the mean ε₂, smoothed, has peaks of 1.5 at 5.6 eV and 3.3 at 9.5 eV.", "The remaining notes are on the crystal's structure and ground state.", "Another structure of this formula, a measured one (COD 2211529) in space group C2/c too but with its atoms arranged differently, lies 6 meV per atom above the crystal."]}, "run_times": {"this_property": ["HSE06 single point with band energies (20 atoms, 50 k-points, bands at 4 k-points): 33 s on 16 vCPUs (AMD EPYC).", "r²SCAN single point with independent-particle optics, 2 runs (20 atoms, 90 k-points): 32 s (1 k-point for the optics, 28 empty bands) and 12 min (54 empty bands) on 4 vCPUs (AMD EPYC).", "Together these used 60 vCPU-minutes."]}}